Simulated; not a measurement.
{"material": "amorphous Sc₀.₆Mg₀.₄O₁.₃ on GaN", "family": "amorphous insulators on GaN and silicon carbide", "design": {"channel": "GaN", "host": "Sc", "guest": "Mg", "share": 0.4, "nitrogen": 0}, "what": "one cell of amorphous Sc₀.₆Mg₀.₄O₁.₃", "formula": "Mg20Sc30O65", "method": "Quenched from the melt with the learned potential PET-MAD, which also gave the vibrations, and relaxed with its cell in r²SCAN (our DFT code). The gap with vibrations is from one snapshot, so its difference from the gap at rest is noisy. A gap is at Γ. It passes over one filled level for every 20 anions, and up to as many empty ones that are spread over fewer than ten atoms. The optical permittivity is from r²SCAN in VASP.", "check_against_measurements": {"summary": "Barriers for holes were compared with 18 photoemission values from three groups, mostly of simple oxides on GaN. A change of insulator within one group's values was 0.63 eV off, against 1.03 eV for predicting no change, but among the metal oxides alone it was hardly better than predicting no change. Barriers for electrons failed the same check (1.6 eV off, no better than no change), and oxynitrides, the interface's own dipole and the other properties are unchecked.", "properties": {"barrier for holes": {"bar": "missed, with an error in a change of 0.63 eV, where 0.5 was allowed and predicting no change gives 1.03", "least_change_taken_as_resolved": "0.65 eV"}}, "failed": {"barrier for electrons": "an error in a change of 1.63 eV, against a bar of 0.50 and 1.60 for predicting no change"}}, "known_limit": "Against 12 measured cases on GaN and SiC, ten of this method's conduction edges were within about 0.8 eV, as often high as low. MgO's was about 3 eV too low, and that of an oxide of Al and Ti 1.5 eV too high. So a change in the barrier for electrons between insulators was no better than predicting none.", "caveats": ["By our own rule, a cell is partly crystallised if its cations' strongest Bragg peak is over half a perfect crystal's. Glassy ones have 0.15 to 0.4 of it, and some lie between.", "The hybrid's gaps of these glasses can miss those of real films by about 2 eV either way. Silica's is 9.9 eV against a measured 8.9 (Afanas'ev and Stesmans, 2000), and MgO's barriers on GaN are 2.3 eV for holes and 0.1 for electrons, against a measured 1.2 and 2.8 (Supardan and colleagues, 2019)."], "quench_ps": 13.8, "partly_crystallised": false, "density_g_cm3": 3.405, "optical_permittivity_zz": 3.733, "gap_ev": {"r2scan": 4.262, "hse06": 5.325, "dielectric_dependent_pbe0": 6.232, "dielectric_dependent_pbe0_with_vibrations": 5.836}, "cations": {"Mg": {"anions_around": 4.95, "median_bond_angstrom": 2.06}, "Sc": {"anions_around": 5.6, "median_bond_angstrom": 2.094}}, "largest_force_left_ev_angstrom": 0.037, "structure_from_learned_potential": {"lattice_angstrom": [[11.159, 0.0, 0.0], [0.0, 11.159, 0.0], [0.0, 0.0, 11.159]], "sites_fractional": [["O", 0.7033, 0.7922, 0.0384], ["O", 0.4014, 0.4466, 0.8788], ["O", 0.9367, 0.786, 0.8697], ["O", 0.3866, 0.7193, 0.8439], ["Mg", 0.6009, 0.9711, 0.7313], ["O", 0.2054, 0.5236, 0.3189], ["O", 0.937, 0.4098, 0.8278], ["Mg", 0.4256, 0.6941, 0.1733], ["Sc", 0.9289, 0.2272, 0.1874], ["Mg", 0.7749, 0.7083, 0.8785], ["O", 0.0155, 0.5669, 0.6463], ["Mg", 0.7464, 0.9444, 0.1539], ["Sc", 0.9625, 0.9717, 0.2854], ["Sc", 0.4376, 0.9392, 0.2466], ["Mg", 0.2878, 0.5328, 0.4794], ["O", 0.1011, 0.8651, 0.6315], ["Mg", 0.2391, 0.6595, 0.9525], ["Sc", 0.7085, 0.5995, 0.0691], ["Mg", 0.5234, 0.4426, 0.0222], ["Mg", 0.8296, 0.9382, 0.9156], ["O", 0.9523, 0.0149, 0.7991], ["O", 0.8289, 0.0865, 0.2494], ["O", 0.9831, 0.2053, 0.658], ["O", 0.7948, 0.6046, 0.7359], ["Sc", 0.0381, 0.0388, 0.6189], ["Sc", 0.2177, 0.4624, 0.1405], ["O", 0.9478, 0.5374, 0.4017], ["O", 0.7009, 0.1367, 0.466], ["O", 0.5552, 0.6858, 0.6118], ["O", 0.5784, 0.4135, 0.7017], ["O", 0.1613, 0.8305, 0.9943], ["Mg", 0.4163, 0.3608, 0.2925], ["O", 0.2204, 0.7007, 0.4956], ["Sc", 0.0329, 0.3856, 0.6648], ["Sc", 0.0685, 0.4132, 0.371], ["O", 0.5482, 0.5715, 0.1545], ["Sc", 0.9943, 0.7743, 0.0481], ["Sc", 0.2302, 0.8987, 0.4783], ["O", 0.8375, 0.3771, 0.6104], ["O", 0.4509, 0.5071, 0.3984], ["O", 0.1672, 0.3814, 0.5311], ["O", 0.7614, 0.3109, 0.1887], ["O", 0.0472, 0.82, 0.3807], ["O", 0.3462, 0.5464, 0.6512], ["Mg", 0.0378, 0.7197, 0.5483], ["Sc", 0.5501, 0.409, 0.5134], ["O", 0.6934, 0.4986, 0.4455], ["Sc", 0.5987, 0.6017, 0.3277], ["O", 0.351, 0.0659, 0.0953], ["O", 0.9277, 0.2386, 0.999], ["Sc", 0.9036, 0.1882, 0.8283], ["Sc", 0.8542, 0.2191, 0.5187], ["Sc", 0.3525, 0.2863, 0.9581], ["Sc", 0.7198, 0.7498, 0.6405], ["O", 0.1927, 0.2803, 0.041], ["Sc", 0.9923, 0.5952, 0.8256], ["O", 0.5512, 0.2803, 0.3692], ["O", 0.108, 0.5279, 0.9896], ["O", 0.1617, 0.3568, 0.7878], ["O", 0.9272, 0.0366, 0.4833], ["Mg", 0.0675, 0.3559, 0.9424], ["Mg", 0.7644, 0.9705, 0.4467], ["O", 0.7357, 0.2396, 0.8127], ["Mg", 0.8507, 0.5436, 0.5561], ["O", 0.7022, 0.8497, 0.7999], ["O", 0.8515, 0.7231, 0.5209], ["O", 0.3682, 0.219, 0.7948], ["O", 0.4427, 0.9965, 0.4192], ["O", 0.2718, 0.6378, 0.1296], ["O", 0.5236, 0.1058, 0.6672], ["O", 0.0696, 0.104, 0.2287], ["Sc", 0.3121, 0.9334, 0.971], ["O", 0.2775, 0.8595, 0.3013], ["Mg", 0.2492, 0.2308, 0.4817], ["Sc", 0.5483, 0.7999, 0.935], ["Sc", 0.5204, 0.1409, 0.4932], ["Sc", 0.0893, 0.8749, 0.8175], ["O", 0.385, 0.3867, 0.1224], ["O", 0.3597, 0.871, 0.6093], ["Mg", 0.807, 0.4312, 0.3208], ["Sc", 0.3156, 0.3711, 0.708], ["O", 0.7217, 0.0569, 0.9936], ["Mg", 0.6789, 0.1809, 0.2827], ["O", 0.1489, 0.694, 0.7996], ["Mg", 0.3453, 0.0582, 0.7101], ["O", 0.7733, 0.592, 0.2392], ["O", 0.586, 0.038, 0.2009], ["O", 0.5377, 0.2452, 0.9775], ["Mg", 0.553, 0.2431, 0.7815], ["Sc", 0.4992, 0.8285, 0.5014], ["O", 0.6964, 0.4384, 0.9706], ["Mg", 0.9694, 0.5307, 0.1125], ["O", 0.4865, 0.9693, 0.8809], ["O", 0.5114, 0.7645, 0.3255], ["Sc", 0.5488, 0.0736, 0.0245], ["O", 0.4417, 0.8399, 0.0806], ["O", 0.2079, 0.0736, 0.5498], ["Sc", 0.4937, 0.573, 0.769], ["O", 0.8009, 0.8624, 0.3111], ["Sc", 0.2205, 0.1682, 0.1766], ["O", 0.6058, 0.633, 0.8985], ["O", 0.2309, 0.9874, 0.8235], ["O", 0.9226, 0.2953, 0.3763], ["Sc", 0.2826, 0.7177, 0.6831], ["Sc", 0.1745, 0.707, 0.2916], ["Mg", 0.7347, 0.2694, 0.0091], ["O", 0.6496, 0.9031, 0.5625], ["O", 0.8775, 0.6142, 0.9947], ["O", 0.4018, 0.2885, 0.553], ["Sc", 0.8884, 0.7081, 0.3362], ["O", 0.921, 0.9182, 0.0987], ["O", 0.0375, 0.3931, 0.19], ["O", 0.2635, 0.2696, 0.3134], ["O", 0.0174, 0.6775, 0.1979], ["Sc", 0.7553, 0.4253, 0.7836]]}, "structure_after_r2scan": {"lattice_angstrom": [[11.174, -0.159, 0.126], [-0.159, 11.473, -0.305], [0.126, -0.305, 10.945]], "sites_fractional": [["O", 0.709, 0.7982, 0.0367], ["O", 0.4033, 0.4482, 0.8776], ["O", 0.9428, 0.7741, 0.8643], ["O", 0.3878, 0.7246, 0.8531], ["Mg", 0.6317, 0.98, 0.7485], ["O", 0.2002, 0.5222, 0.3138], ["O", 0.9367, 0.425, 0.8361], ["Mg", 0.4241, 0.7178, 0.1981], ["Sc", 0.9208, 0.2242, 0.1827], ["Mg", 0.775, 0.6955, 0.8703], ["O", 0.0057, 0.5574, 0.6532], ["Mg", 0.749, 0.9275, 0.1672], ["Sc", 0.9653, 0.981, 0.292], ["Sc", 0.4307, 0.9624, 0.2388], ["Mg", 0.2798, 0.5253, 0.4781], ["O", 0.0909, 0.8736, 0.6267], ["Mg", 0.244, 0.6635, 0.9515], ["Sc", 0.7106, 0.6166, 0.0807], ["Mg", 0.5109, 0.4957, 0.0172], ["Mg", 0.8368, 0.9175, 0.9135], ["O", 0.9573, 0.0026, 0.7999], ["O", 0.8248, 0.0829, 0.2458], ["O", 0.9599, 0.1993, 0.67], ["O", 0.7531, 0.5957, 0.7204], ["Sc", 0.0299, 0.0414, 0.6177], ["Sc", 0.2244, 0.4686, 0.1343], ["O", 0.9414, 0.5375, 0.3968], ["O", 0.6972, 0.1378, 0.4665], ["O", 0.5306, 0.6996, 0.6196], ["O", 0.5745, 0.4064, 0.6971], ["O", 0.162, 0.8209, 0.9967], ["Mg", 0.4223, 0.3526, 0.284], ["O", 0.2158, 0.6935, 0.501], ["Sc", 0.025, 0.3782, 0.6659], ["Sc", 0.0577, 0.416, 0.3632], ["O", 0.5455, 0.5982, 0.1624], ["Sc", 0.9932, 0.7743, 0.0515], ["Sc", 0.2175, 0.8957, 0.4824], ["O", 0.8379, 0.3762, 0.608], ["O", 0.4455, 0.4972, 0.3963], ["O", 0.1512, 0.3752, 0.5172], ["O", 0.7552, 0.3064, 0.1893], ["O", 0.0618, 0.835, 0.3692], ["O", 0.3532, 0.5346, 0.6491], ["Mg", 0.0461, 0.7073, 0.5798], ["Sc", 0.5412, 0.4059, 0.5091], ["O", 0.6862, 0.4996, 0.4529], ["Sc", 0.5924, 0.602, 0.3381], ["O", 0.3447, 0.0559, 0.1081], ["O", 0.9244, 0.2357, 0.9932], ["Sc", 0.8719, 0.1584, 0.8397], ["Sc", 0.8519, 0.2178, 0.5149], ["Sc", 0.3718, 0.2935, 0.9657], ["Sc", 0.7093, 0.7456, 0.6325], ["O", 0.2034, 0.2868, 0.0344], ["Sc", 0.0118, 0.5924, 0.8351], ["O", 0.55, 0.2754, 0.37], ["O", 0.1159, 0.5316, 0.9821], ["O", 0.1575, 0.3506, 0.7784], ["O", 0.9209, 0.0427, 0.4776], ["Mg", 0.067, 0.3475, 0.938], ["Mg", 0.7588, 0.9755, 0.4485], ["O", 0.7299, 0.2587, 0.8199], ["Mg", 0.8462, 0.5412, 0.5583], ["O", 0.7008, 0.8314, 0.799], ["O", 0.8627, 0.7201, 0.5312], ["O", 0.3746, 0.2188, 0.7994], ["O", 0.458, 0.0036, 0.4179], ["O", 0.2806, 0.6402, 0.13], ["O", 0.5379, 0.0991, 0.676], ["O", 0.0613, 0.1133, 0.223], ["Sc", 0.3139, 0.9198, 0.9766], ["O", 0.3039, 0.8393, 0.3062], ["Mg", 0.2399, 0.2274, 0.4737], ["Sc", 0.5491, 0.797, 0.9327], ["Sc", 0.5175, 0.1467, 0.504], ["Sc", 0.0933, 0.8752, 0.8129], ["O", 0.3952, 0.4038, 0.1213], ["O", 0.3517, 0.8799, 0.6127], ["Mg", 0.7995, 0.4343, 0.3204], ["Sc", 0.3206, 0.3657, 0.7157], ["O", 0.7246, 0.0492, 0.9138], ["Mg", 0.6773, 0.1766, 0.2827], ["O", 0.1598, 0.6993, 0.7797], ["Mg", 0.3737, 0.0436, 0.7429], ["O", 0.7695, 0.5974, 0.2492], ["O", 0.5965, 0.0348, 0.1833], ["O", 0.5443, 0.2321, 0.983], ["Mg", 0.5574, 0.2455, 0.7812], ["Sc", 0.4991, 0.8488, 0.5053], ["O", 0.6876, 0.4579, 0.9809], ["Mg", 0.9726, 0.5313, 0.1062], ["O", 0.4848, 0.9633, 0.8764], ["O", 0.5298, 0.7616, 0.3477], ["Sc", 0.5664, 0.0682, 0.0085], ["O", 0.4494, 0.846, 0.087], ["O", 0.1854, 0.0695, 0.521], ["Sc", 0.5074, 0.5677, 0.7577], ["O", 0.8108, 0.8619, 0.3174], ["Sc", 0.2133, 0.17, 0.1636], ["O", 0.5927, 0.6313, 0.9108], ["O", 0.2364, 0.9841, 0.8379], ["O", 0.9144, 0.2974, 0.3698], ["Sc", 0.3122, 0.7148, 0.6784], ["Sc", 0.1778, 0.7032, 0.2921], ["Mg", 0.7185, 0.3013, 0.0135], ["O", 0.6589, 0.9034, 0.5714], ["O", 0.8797, 0.6186, 0.9963], ["O", 0.3928, 0.2792, 0.5556], ["Sc", 0.8958, 0.7119, 0.346], ["O", 0.9196, 0.919, 0.0917], ["O", 0.0336, 0.3932, 0.1757], ["O", 0.2745, 0.2596, 0.3035], ["O", 0.0192, 0.6763, 0.1978], ["Sc", 0.7611, 0.4249, 0.7806]]}, "run_times": ["r²SCAN and HSE06 on the channel's crystal in our DFT code (4 atoms): 11 s on 16 vCPUs (Intel Xeon).", "melt, quench and vibrations of the glass with PET-MAD, 6 runs (115 atoms): 2,374 to 2,617 s each on 4 vCPUs (AMD EPYC).", "r²SCAN relaxation of the glass in our DFT code, 6 runs (115 atoms): 91 to 563 s each on 16 vCPUs (AMD EPYC, Intel Xeon).", "levels of the glass in our DFT code, once with HSE06 and twice with dielectric-dependent PBE0, 6 runs (115 atoms): 310 to 725 s each on 16 vCPUs (AMD EPYC, Intel Xeon).", "melt and quench of the insulator on the channel with PET-MAD, 10 runs (292 atoms): 1,221 to 3,760 s each on 16 vCPUs (AMD EPYC).", "r²SCAN relaxation of the stack in our DFT code, 10 runs (382 atoms): 270 to 873 s each on 16 vCPUs (AMD EPYC, Intel Xeon)."]}